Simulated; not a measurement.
{"formula": "Na6PdCl8", "space_group": "Fm-3m", "property": "magnetic ground state among collinear orders", "method": {"name": "r²SCAN", "program": "dft", "known_error": "On insulators without a U in our tests, it told rightly whether a magnet has a net moment or is an antiferromagnet in 124 of 135, missed measured ordered moments by 0.4 μB on average, and gave an order to 9 of 22 that really have none. Its competing phases and elements may have used any of our builds. Put on one zero, their energies agreed within 0.13 meV per atom in nine of ten, but about one magnetic run in fifty ended in another state."}, "notes": ["The moments are spins alone, and a site's is that within a sphere whose radius is about 0.4 of its atom's shortest bond.", "A label such as Cl2 counts that element's sites, in the structure's order."], "caution": "Some of these results are doubtful; see the notes after them.", "structure": {"cell": {"a": 11.149}, "sites": [["Na", "24d", 0, 0.25, 0.25], ["Pd", "4a", 0, 0, 0], ["Cl", "8c", 0.25, 0.25, 0.25], ["Cl", "24e", 0.2296, 0, 0]], "relaxed_in": "r²SCAN", "starting_structure": "a calculated one from the Alexandria database"}, "values": {"magnetic_order": "antiferromagnetic", "kind_of_order_is_decided_in_this_method": true, "net_moment_μB_per_formula_unit": 0.0, "site_moments_μB": {"Pd": [1.26, -1.26], "Cl2": [0.1, -0.1]}, "list_of_orders": [{"order": "the ground state's order (spins opposed in 2/3 of the Pd–Pd pairs at 7.88 Å)", "energy_meV_per_magnetic_atom": -5.4}, {"order": "spins opposed in half of the Pd–Pd pairs at 7.88 Å", "energy_meV_per_magnetic_atom": -4.1}, {"order": "parallel spins", "energy_meV_per_magnetic_atom": 0}, {"order": "no moments", "energy_meV_per_magnetic_atom": 742}]}, "ground_state": {"method": "r²SCAN", "program": "dft", "energy_above_hull_meV_per_atom": 15}, "notes_on_the_results": {"notes": ["By their coarse meshes of k-points, the list's energies can be several meV off.", "Spins are opposed in 2/3 of the Pd–Pd pairs at 7.88 Å and in none at 11.15 Å. The spins form alternating (100) layers, 5.6 Å apart. With its spins parallel, the net moment is 2.00 μB per formula unit, which counts the spin outside the spheres too.", "This is the lowest state found from four collinear starts. The list's distances and energies, per Pd, are from rougher runs with fewer k-points, on the structure relaxed from parallel spins. With the full k-points, and relaxed only where that promised a gain, this state lies 5.4 meV per Pd below parallel spins. Relaxing this order promised next to no gain, so its structure is the one to which the parallel start relaxed. In the list, the state at +742 is a metal.", "Without a U, the gap in r²SCAN of a compound with moments on an open d shell can be several times too narrow."]}}